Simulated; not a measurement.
{"formula": "Na3LaAc2S6", "space_group": "C2/m", "property": "electric field gradients and quadrupole couplings", "method": {"name": "r²SCAN+rVV10", "program": "dft", "known_error": "In our tests on 74 crystals, 83 quadrupole couplings of various elements lay typically 10% from the measured ones, and within 25% four times in five, though small ones can be far off."}, "notes": ["The gradients are for atoms at rest. Vzz is the tensor's principal value of largest size. A coupling is the size of eQVzz/h, for the isotope's tabulated quadrupole moment Q (Stone, IAEA, INDC(NDS)-0833, 2021). A site's number counts its element's sites in the structure's order.", "We haven't compared a gradient at Ac with measurement, so the known error doesn't cover it.", "The values leave out spin–orbit coupling.", "The remaining notes are on the crystal's structure and ground state.", "The gap in r²SCAN+rVV10 is typically 20 to 30% too narrow, by our tests."], "caution": "Some of these results are doubtful; see the notes after them.", "values": {"sites": {"Na1": {"Vzz_1e21_V_per_m2": -0.24, "asymmetry": 0.48, "Vzz_axis": "at 19° to its shortest bond (to S)", "isotope": "23Na", "quadrupole_coupling_size_MHz": 0.592, "highest_NQR_line_MHz": 0.307}, "Na2": {"Vzz_1e21_V_per_m2": 0.169, "asymmetry": 0.77, "Vzz_axis": "at 35° to its shortest bond (to S)", "isotope": "23Na", "quadrupole_coupling_size_MHz": 0.425, "highest_NQR_line_MHz": 0.232}, "La": {"Vzz_1e21_V_per_m2": 4.83, "asymmetry": 0.21, "isotope": "139La", "quadrupole_coupling_size_MHz": 24.1, "highest_NQR_line_MHz": 5.13}, "Ac": {"Vzz_1e21_V_per_m2": 11.4, "asymmetry": 0.21}, "S1": {"Vzz_1e21_V_per_m2": 0.54, "asymmetry": 0.48, "isotope": "33S", "quadrupole_coupling_size_MHz": 0.9, "highest_NQR_line_MHz": 0.467}, "S2": {"Vzz_1e21_V_per_m2": -0.21, "asymmetry": 0.91, "isotope": "33S", "quadrupole_coupling_size_MHz": 0.352, "highest_NQR_line_MHz": 0.199}, "S3": {"Vzz_1e21_V_per_m2": -0.68, "asymmetry": 0.56, "isotope": "33S", "quadrupole_coupling_size_MHz": 1.15, "highest_NQR_line_MHz": 0.602}}}, "structure": {"cell": {"a": 18.098, "b": 4.299, "c": 8.244, "beta": 99.58}, "sites": [["Na", "2a", 0, 0, 0], ["Na", "4i", 0.3355, 0, 0.6679], ["La", "2c", 0, 0, 0.5], ["Ac", "4i", 0.3338, 0, 0.1705], ["S", "4i", 0.1626, 0, 0.5797], ["S", "4i", 0.1669, 0, 0.0804], ["S", "4i", 0.4995, 0, 0.2612]], "relaxed_in": "r²SCAN+rVV10", "starting_structure": "a calculated one from the Alexandria database"}, "ground_state": {"method": "r²SCAN+rVV10", "program": "dft", "energy_above_hull_meV_per_atom": 7, "magnetic_order": "none"}, "notes_on_the_results": {"notes": ["Where the asymmetry is near 1, Vzz's sign and axis say little."]}, "run_times": {"this_property": ["r²SCAN+rVV10 single point with electric field gradients (12 atoms, 144 k-points): 8 s on 16 vCPUs (AMD EPYC)."]}}